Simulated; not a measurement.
{"formula": "Na3Pu2HfSe6", "space_group": "C2/m", "property": "plasma frequency and Fermi velocity", "method": {"name": "r²SCAN+rVV10", "program": "The DFT code and BoltzTraP2 26.3.1", "known_error": "In our tests on 28 metals, its plasma frequencies missed the measured ones by 13% in the median and were mostly too high, most of all in the magnets Fe and FeSn, at 1.7 and 2.6 times the measured."}, "notes": ["BoltzTraP2 interpolated the bands from 4138 irreducible k-points. The sums over the Fermi surface are at 300 K, without spin–orbit coupling. The plasma frequency is Drude's, unscreened. All electrons are taken to have one mean free path λ, which isn't calculated. Correlations that make electrons heavier are left out.", "In reality an actinide's 5f bands are much changed by spin–orbit coupling and by correlation, which are left out, so these figures are only a rough guide wherever those bands reach the Fermi level.", "These are the figures of the magnetic order that is given, and can change much with that order.", "The remaining notes are on the crystal's structure and ground state.", "A partly filled 5f shell has several states in r²SCAN, and a calculation can end in one that is up to 0.1 eV per atom above the lowest, with another gap and another ranking of the magnetic orders. In our tests, r²SCAN's volumes for metals with moments on plutonium ran from 6% too small to 10% too large.", "The ground state's moments on plutonium are the spins alone, without the orbital moments that spin–orbit coupling brings. The real moments on plutonium, and their order, may be quite different, and in many such metals they vanish.", "DFT can miss strong correlation in the 5f bands of plutonium, so the real states at the Fermi level may be quite different.", "r²SCAN+rVV10 can give a metal moments that are too large, or that the real one lacks, and can choose the wrong order."], "caution": "The crystal's structure or ground state is in some doubt; see the notes after the results.", "structure": {"cell": {"a": 7.088, "b": 12.408, "c": 7.244, "beta": 109.41}, "sites": [["Na", "2a", 0, 0, 0], ["Na", "4g", 0, 0.3292, 0], ["Pu", "4h", 0, 0.1658, 0.5], ["Hf", "2d", 0, 0.5, 0.5], ["Se", "4i", 0.2671, 0, 0.732], ["Se", "8j", 0.2323, 0.3452, 0.7328]], "relaxed_in": "r²SCAN+rVV10", "starting_structure": "a calculated one from the Alexandria database"}, "values": {"plasma_frequency_eV": 0.73, "rms_fermi_velocity_1e5_m_per_s": 1.02, "resistivity_times_mean_free_path_1e-16_ohm_m2": 108, "lowest_plasma_frequency_eV": 0.36, "highest_plasma_frequency_eV": 1.0, "resistivity_times_mean_free_path_along_best_axis_1e-16_ohm_m2": 56.0, "resistivity_times_mean_free_path_along_worst_axis_1e-16_ohm_m2": 390, "spin_polarisation_of_current_percent": 100}, "ground_state": {"method": "r²SCAN+rVV10", "program": "dft", "energy_above_hull_meV_per_atom": 13, "magnetic_order": "ferromagnetic", "kind_of_order_is_decided_in_this_method": false}, "notes_on_the_results": {"notes": ["The plasma frequency is 1.00 eV along a, 0.68 along b and 0.36 normal to the ab plane, with a root mean square of 0.73.", "The resistivity times λ is 56.0 × 10⁻¹⁶ Ω m² along a, 138 along b and 390 normal to the ab plane, with a harmonic mean of 108.", "The mean plasma frequency is 0.73 eV for the majority spin and 0.00 eV for the minority spin, which add in squares. In these sums the two spins have 0.49 and 0.00 states per eV and atom. With one relaxation time, the current's spin polarisation is 100%, in favour of the majority spin.", "The remaining notes are on the crystal's structure and ground state.", "The magnetic order is undecided, since the lowest states are too close to rank with confidence."]}, "run_times": {"this_property": ["r²SCAN+rVV10 single point with band energies, 19 runs (12 atoms, 320 k-points, spin-polarised): from 3.0 min (bands at 518 k-points) to 7.3 min (bands at 517 k-points) on 16 vCPUs, summing to 99 min.", "BoltzTraP2, band interpolation and Boltzmann transport, 4 runs (12 atoms): from 3 s (9 bands, 88 irreducible k-points) to 12 s (11 bands, 1,573 irreducible k-points) on 4 vCPUs (AMD EPYC), summing to 25 s.", "BoltzTraP2, band interpolation and Boltzmann transport (12 atoms, 11 bands, 4,138 irreducible k-points): 36 s on 32 vCPUs (AMD EPYC).", "Together these used 27 vCPU-hours."]}}